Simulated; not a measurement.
{"formula": "ZnN2H4Te", "space_group": "P2_1", "property": "band gap under pressure", "method": {"name": "r²SCAN+rVV10, from cells of slightly less and more volume with the shape and atoms relaxed, at 0 K", "program": "dft", "known_error": "In our tests of r²SCAN on nine mostly stiff crystals without moments, the gap's dE/d ln V was on average 1.0 eV from the measured one and its dE/dP 7 meV per GPa, though a soft crystal's error per GPa can be many times that."}, "notes": ["Its molecules, chains or layers are only weakly bound to one another, so the modulus, and any slope per GPa, is rough.", "The slopes leave out spin–orbit coupling, which can change them.", "The remaining notes are on the crystal's structure and ground state.", "The gap in r²SCAN+rVV10 is typically 20 to 30% too narrow, by our tests."], "caution": "Some of these results are doubtful; see the notes after them.", "values": {"gap_slope_with_pressure_meV_per_GPa": 151, "gap_slope_with_log_volume_eV": -3.35, "least_direct_gap_slope_with_log_volume_eV": -3.35, "hydrostatic_bulk_modulus_GPa": 22.2}, "structure": {"cell": {"a": 4.188, "b": 6.849, "c": 7.224, "beta": 99.5}, "sites": [["Zn", "2a", 0.2317, 0, 0.4484], ["N", "2a", 0.165, 0.8788, 0.1809], ["N", "2a", 0.3928, 0.9531, 0.0681], ["H", "2a", 0.0718, 0.3983, 0.8819], ["H", "2a", 0.203, 0.7319, 0.1967], ["H", "2a", 0.2943, 0.9363, 0.9297], ["H", "2a", 0.4053, 0.1002, 0.0921], ["Te", "2a", 0.2148, 0.3742, 0.3699]], "relaxed_in": "r²SCAN+rVV10", "starting_structure": "a measured one from the Crystallography Open Database"}, "ground_state": {"method": "r²SCAN+rVV10", "program": "dft", "energy_above_hull_meV_per_atom": 134, "band_gap_eV": 2.82, "band_gap_with_spin_orbit_eV": 2.75, "magnetic_order": "none"}, "notes_on_the_results": {"notes": ["With 2% less and more volume (steps of 0.02 in ln V), and the shape and atoms relaxed, the pressure changes by +0.47 and −0.42 GPa, which is a bulk modulus of 22.2 GPa. Each 1% of volume changes a by 0.18%, b by 0.33% and c by 0.47%, and the angles too.", "The r²SCAN+rVV10 gap changes by +69 meV when squeezed and by −66 meV when stretched, so dE/d ln V is −3.35 eV and dE/dP is 150.9 meV per GPa.", "The gap stays direct, so the least direct gap has nearly the same slope.", "In this method a strain lowers the structure's energy, so it is mechanically unstable, and these results are for it with its symmetry kept."]}, "run_times": {"this_property": ["r²SCAN+rVV10 relaxation in a fixed cell, 9 runs (16 atoms, 200 k-points): from 14 s (2 steps) to 31 s (6 steps) on 16 vCPUs (AMD EPYC), summing to 3.4 min.", "r²SCAN+rVV10 single point with band energies, 3 runs (16 atoms, 54 k-points, bands at 54 k-points): 8 to 9 s each on 16 vCPUs (AMD EPYC), summing to 26 s.", "Together these used 61 vCPU-minutes."]}}